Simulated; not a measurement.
{"formula": "MgGeO3", "space_group": "Cmcm", "property": "point defect", "of": {"defect": "F on O's site", "site": ["O", "4c", 0, 0.9169, 0.25]}, "method": {"name": "r²SCAN supercell at one k-point, searched from several starting structures in PBEsol, corrected for its size, and set against HSE06's band edges", "program": "VASP 6.6.1, with our DFT code for the band edges and the permittivity, and pydefect 0.10.1 for the correction", "known_error": "Twenty donors' levels were 0.15 eV from measured ones on average, but the seven deeper than 0.1 eV were 0.4 off and the worst 1.4; formation energies were 0.5 eV off for Schottky and Frenkel pairs, nearly all in halides, and a like calculation of neutral oxygen vacancies was 0.8 eV off."}, "notes": ["Charges from +1 to −1 were calculated, in a supercell of 120 atoms whose images lie 10.9 Å apart. There, at one mean-value k-point, away from Γ, VASP relaxed twelve defect structures with PBEsol, and then, with r²SCAN, the best at each charge that the defect held. A relaxation stops, often at its first step in the second functional, once it is predicted to gain under 4 meV more in the first or 8 meV in the second, and that gain is counted. One that runs out of steps may have up to 50 meV left. The size correction (after Kumagai and Oba) uses a static permittivity of 11 to 36 by axis. Of two sites it is on the one that is lowest at a charge of +1, by 0.03 eV in PBEsol. Its other charges were started only there, and on another site its levels may differ.", "The remaining notes are on the crystal's structure and ground state.", "The gap in r²SCAN is typically 20 to 30% too narrow, by our tests."], "caution": "Some of these results are doubtful; see the notes after them.", "structure": {"cell": {"a": 2.809, "b": 9.342, "c": 6.931}, "sites": [["Mg", "4c", 0, 0.26, 0.25], ["Ge", "4a", 0, 0, 0], ["O", "4c", 0, 0.9169, 0.25], ["O", "8f", 0, 0.3691, 0.5599]], "relaxed_in": "r²SCAN", "starting_structure": "a calculated one from the Materials Project"}, "values": {"host_band_gap_eV": 4.73, "stable_charges": [1, 0], "further_charges_may_be_stable": true, "transition_levels": [{"charges": "+1/0", "above_valence_band_eV": null, "below_conduction_band_eV": null}], "formation_energy_with_fermi_level_at_valence_band_top_eV": {"+1": -2.3, "0": null, "-1": 7.17}, "formation_energy_with_fermi_level_in_mid_gap_eV": 0.06, "growth_for_these_energies": {"favours_the_defect": "most", "chemical_potentials_from_elements_at_0_K_eV": {"F": -3.99, "O": -2.73}, "in_equilibrium_with": ["the phases into which the crystal would decompose, in its place", "elemental Ge", "solid Mg₂GeO₄ from the Materials Project", "solid MgF₂ from the Materials Project"]}, "unpaired_electrons": {"+1": 0, "0": 1}}, "ground_state": {"method": "r²SCAN", "program": "our DFT code", "energy_above_hull_meV_per_atom": 140, "magnetic_order": "none"}, "notes_on_the_results": {"notes": ["Aligned by the mean electrostatic potential, HSE06's valence-band top lies 0.85 eV below r²SCAN's, and its conduction-band bottom 0.23 eV above r²SCAN's, whose gap is 3.65 eV with the supercell's settings. Unless it is said below, a deep level stays put while those edges move, so its depth changes by that edge's shift.", "It isn't known whether the defect can turn negative.", "At a charge of +1, it has 2 Mg at 2.05 Å and 2 Ge at 2.10 Å, where O had 2 Ge at 1.90 Å and 2 Mg at 2.03 Å. At a charge of 0 the defect has the localised electron. 40% of its orbital is on one Ge, with 42% in all on four O nearby. The Ge's 5 bonds to O, of 1.82 to 1.88 Å, lengthen by between 0.03 and 0.17 Å, and its bond to F, of 2.10 Å, lengthens by 0.21 Å.", "These energies put the crystal 132 meV per atom above its competing phases of other formulas, so it is taken as level with them, which narrows the chemical potentials' range or fixes them.", "The following capture's numbers are only for information, and aren't settled, since the energy of one of its two charges isn't. At a charge of 0 the defect can capture a hole from the valence-band top, which frees 4.38 eV. The atoms then move, by 2.1 amu^½ Å in mass-weighted distance, and give 1.89 eV to phonons, so the emission peaks at 2.49 eV. Of that relaxation, 0.40 eV is the correction for the cell's size, mostly for the ions' polarisation beyond it. The motion and its forces are only those within the cell. By the forces that set off that motion, the phonons' mean energy is 65 meV, and so the Huang–Rhys factor is 29. That makes the band 0.82 eV wide at half its height in the cold, and 0.89 eV at 300 K. The two states' parabolas cross 0.82 eV up, which is the classical barrier to capture without light. Any error in HSE06's gap passes into these energies.", "At a charge of 0 the electron is loosely trapped. In our tests such ones came out up to 1.1 eV deeper than in HSE06, so that charge's energy and levels aren't settled.", "These numbers aren't settled, and are only for information. With the Fermi level at the valence-band top, the formation energy came out at 2.08 eV at a charge of 0. A localised carrier's energy is from an orbital of the distorted cell without it, and moves with its band edge from r²SCAN to HSE06. Counted from the valence-band top, the runs put the level (+1/0) at 4.38 eV.", "F₂ and O₂ are taken as no richer than at 1000 K and 1 bar, and all else is at 0 K. With the Fermi level less than 2.30 eV above the valence-band top its energy is below zero, so it would form until it had pushed the Fermi level back. No growth is in equilibrium with so unstable a crystal. Its own atoms' chemical potentials are on average 0.13 eV higher than those that are used, and one element's may be many times that, which would shift the formation energies, but not the levels.", "Only the nearest neighbours are listed, so longer bonds may be left out. HSE06 often makes so wide a gap too narrow, by a few tenths of an eV or, in the widest, by over 2 eV, so levels may lie further from one edge or both than is given, and one just inside the true gap may be missed. The edges' error also passes into the formation energies of charged states, and of those with a shallow or localised carrier.", "The remaining notes are on the crystal's structure and ground state.", "The crystal lies 140 meV per atom above another structure of this formula, a measured one (COD 9000963) in space group C2/c."]}, "run_times": {"this_property": ["Our DFT code, r²SCAN single point (10 atoms, 120 k-points): 8 s on 4 vCPUs (AMD EPYC).", "Our DFT code, HSE06 single point with band energies (10 atoms, 81 k-points, bands at 4 k-points): 24 s on 16 vCPUs (AMD EPYC).", "Our DFT code, r²SCAN single point with band energies (10 atoms, 300 k-points, bands at 4 k-points): 18 s on 4 vCPUs (AMD EPYC).", "Our DFT code, r²SCAN DFPT Γ-point phonons, permittivity and Born charges with their ground state (10 atoms, 120 k-points, further k-points of its own for the field's response): 12 s on 16 vCPUs (AMD EPYC).", "pydefect, finite-size charge corrections, 14 runs: 2 to 3 s each on 4 vCPUs (AMD EPYC), summing to 32 s.", "Its runs, timed or not, include those on the perfect crystal, and any on an element, but not those behind its hull of competing phases."]}}